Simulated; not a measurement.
{"formula": "CaY2Te4", "space_group": "Imma", "property": "band gap", "method": {"name": "HSE06, without phonons or spin–orbit coupling, but for the values that name the coupling", "program": "dft", "known_error": "In our tests on 150 semiconductors to which it gave 1 to 4 eV, HSE06 missed the measured gap by 0.3 eV on average, and was up to about 1 eV too narrow in ionic ones."}, "notes": ["The change that spin–orbit coupling makes to the gap is from HSE06 made self-consistent with it.", "In our tests on 16 gaps under 4 eV, HSE06 with the coupling was 0.2 eV narrower than measured on average, and it can be 1 eV narrower in an ionic crystal."], "values": {"band_gap_eV": 1.19, "gap_type": "direct", "valence_top_at": "Γ", "conduction_bottom_at": "Γ", "least_direct_gap_eV": 1.19, "band_gap_with_spin_orbit_eV": 0.89, "least_direct_gap_with_spin_orbit_eV": 0.89}, "structure": {"cell": {"a": 8.799, "b": 8.852, "c": 12.258}, "sites": [["Ca", "4a", 0, 0, 0], ["Y", "4b", 0, 0, 0.5], ["Y", "4c", 0.25, 0.25, 0.25], ["Te", "8h", 0, 0.0053, 0.2528], ["Te", "8i", 0.2445, 0.25, 0.5039]], "relaxed_in": "r²SCAN+rVV10", "starting_structure": "a calculated one from the Alexandria database"}, "ground_state": {"method": "r²SCAN+rVV10", "program": "dft", "energy_above_hull_meV_per_atom": 14, "band_gap_eV": 0.85, "band_gap_with_spin_orbit_eV": 0.58, "magnetic_order": "none"}, "run_times": {"this_property": ["HSE06 single point with band energies (14 atoms, 3×3×3 k-mesh, bands at 3 k-points): 26 s on 16 vCPUs (AMD EPYC).", "HSE06 single point (14 atoms, 2×2×2 k-mesh): 13 s on 16 vCPUs (AMD EPYC).", "HSE06+SOC single point (14 atoms, 2×2×2 k-mesh): 57 s on 16 vCPUs (AMD EPYC).", "Together these used 26 vCPU-minutes."]}}